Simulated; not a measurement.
{"material": "amorphous As₅₀Te₄₂Se₈", "nominal_atomic_percent": {"As": 50.0, "Se": 8.0, "Te": 42.0}, "how_its_cells_were_made": "A learned potential (a NEP) cooled 6 melts of about 100 atoms (starting temperature 1200 K) at 0.7 K/ps, under 0.3 GPa, and another, PET-MAD, annealed them. VASP, in r²SCAN+rVV10 without spin, then relaxed each glass's atoms and volume at 0 K. The melts were cooled under a load, which was chosen to bring six trial glasses near their measured densities. So fast a quench leaves more disorder than a real glass has, and the composition may really crystallise or unmix.", "cell": "Number 1 of 6. One cell's values scatter about the glass's.", "atoms_in_the_cell": {"As": 50, "Se": 8, "Te": 42}, "structure": {"method": "A learned potential's quench, last relaxed in r²SCAN+rVV10 by our DFT code.", "cubic_cell_side_angstrom": 14.727, "positions_angstrom": {"As": [[9.47, 13.47, 2.88], [11.79, 8.76, 1.95], [2.12, 5.96, 13.73], [4.87, 0.37, 9.08], [6.63, 13.59, 11.0], [2.53, 7.45, 0.95], [11.03, 0.66, 2.79], [6.14, 5.45, 2.07], [2.49, 7.72, 5.9], [11.38, 11.44, 8.52], [2.23, 13.54, 9.05], [2.42, 9.45, 14.17], [4.36, 10.35, 0.69], [7.37, 0.03, 3.14], [6.34, 3.0, 2.43], [8.5, 5.5, 14.54], [9.81, 8.56, 10.0], [10.05, 10.11, 6.86], [10.61, 3.14, 5.8], [10.72, 6.4, 13.78], [7.51, 11.19, 1.2], [0.18, 13.95, 1.3], [0.59, 0.76, 13.01], [4.99, 0.95, 5.17], [7.25, 0.01, 5.69], [2.85, 11.86, 10.8], [5.76, 6.27, 4.38], [2.24, 2.46, 13.62], [13.57, 10.95, 14.47], [12.86, 4.23, 6.38], [14.01, 12.44, 12.51], [14.09, 0.05, 3.52], [6.21, 10.76, 13.83], [3.22, 6.49, 9.04], [1.4, 6.1, 7.43], [10.76, 7.88, 7.74], [3.99, 1.49, 11.19], [4.71, 3.78, 10.58], [4.98, 7.99, 1.03], [0.72, 10.17, 1.13], [1.02, 2.46, 5.13], [12.0, 9.78, 10.28], [10.08, 3.01, 8.24], [7.88, 0.97, 11.28], [13.45, 1.49, 14.48], [5.89, 1.46, 12.73], [7.18, 6.69, 8.83], [12.18, 2.2, 10.97], [1.08, 4.12, 0.36], [5.85, 13.74, 13.33]], "Se": [[12.83, 12.65, 1.24], [10.02, 9.79, 3.13], [11.91, 4.57, 8.59], [14.16, 2.46, 3.27], [14.21, 2.39, 7.05], [8.48, 6.09, 2.15], [1.37, 0.09, 4.89], [2.47, 4.57, 10.33]], "Te": [[7.09, 1.88, 8.94], [9.77, 6.2, 11.3], [5.7, 12.89, 2.32], [9.12, 13.06, 0.3], [5.19, 5.42, 7.66], [3.21, 5.57, 4.57], [6.69, 9.04, 7.78], [10.41, 8.94, 14.34], [5.32, 7.35, 11.74], [13.83, 6.26, 10.87], [11.5, 11.83, 11.89], [9.66, 2.93, 2.55], [14.31, 13.85, 8.94], [5.82, 10.34, 10.01], [11.67, 10.76, 4.91], [4.21, 12.18, 5.3], [14.56, 7.83, 8.71], [11.18, 0.65, 5.44], [13.4, 4.08, 14.01], [3.66, 3.04, 2.41], [6.56, 3.08, 5.04], [11.65, 0.48, 12.88], [14.62, 7.32, 13.31], [9.49, 2.97, 14.51], [8.23, 11.5, 10.8], [5.29, 8.7, 3.52], [6.78, 12.18, 6.23], [11.81, 6.34, 3.03], [3.63, 1.85, 7.25], [13.74, 11.5, 7.37], [0.64, 10.59, 11.25], [14.55, 6.34, 2.97], [5.43, 4.72, 12.94], [8.78, 6.47, 6.68], [0.09, 1.86, 10.67], [0.39, 8.55, 4.56], [11.15, 0.71, 9.09], [7.42, 8.41, 13.32], [1.73, 12.18, 2.47], [2.61, 11.45, 7.5], [3.27, 13.09, 13.12], [3.21, 0.87, 0.79]]}}, "density": {"method": "The volume that VASP's r²SCAN+rVV10 gave after the learned potential's quench.", "known_error": "It was about 4% under the measured density in 32 chalcogenide glasses and films.", "g_per_cm3": 5.06}, "thermal_conductivity": {"method": "Calculated by the harmonic theory of Allen and Feldman, in r²SCAN+rVV10 without spin, by our plane-wave PAW DFT code. That relaxed the cell's atoms again at its volume, to 0.003 eV/Å, and found its force constants by perturbation theory, at 300 eV and Γ. They were interpolated to 4×4×4 wavevectors, with the long-ranged forces of the Born charges. A mode's diffusivity sums its couplings to the others by the heat flux, and we gave that sum's delta function a Gaussian's standard deviation of 0.33 meV, which is four spacings of the lower half of the modes. The modes have Bose–Einstein statistics, and the structure is frozen at every temperature. Anharmonicity, the long free paths of sound waves, any electrons' heat and a film's interfaces are left out.", "known_error": "It usually reads low, and it failed its check on changes. For about 35 chalcogenide glasses and films at room temperature, it gave a median of about 0.75 of the measured value, and 0.6 to 1.15 for eight in ten. Most bulk selenides read about 0.7, as did Ge₂Sb₂Te₅, the best-measured film, while one laboratory's films and two Te-rich glasses mostly read high. It followed the changes among bulk Ge–Ga–Se glasses, but among like tellurides it did worse than assuming none. Other temperatures are unchecked, and many such glasses soften or crystallise below 600 K.", "cautions": ["Some of these results are doubtful; see the notes after them."], "at_300_k_w_per_m_k": 0.131, "along_x_y_and_z_at_300_k_w_per_m_k": [0.129, 0.125, 0.14], "by_temperature_w_per_m_k": {"100 K": 0.123, "150 K": 0.128, "200 K": 0.13, "250 K": 0.131, "300 K": 0.131, "400 K": 0.132, "500 K": 0.132, "600 K": 0.132}, "notes_on_the_results": {"cautions": ["In this cell, some interpolated modes away from Γ are imaginary, and are left out."]}}, "dielectric_response": {"method": "Perturbation theory in r²SCAN+rVV10 by our DFT code, on one shifted k-point, with the ions' part from the harmonic modes at Γ. One soft mode can dominate that part in a cell.", "known_error": "These weren't checked against measurements, and defect levels in a quenched cell's gap can inflate them. In 99 chalcogenide cells the electronic constant was a median 6% above that of a method in VASP, and the static one 9%. In this cell, the program warned that the k-points may be too few for this response.", "electronic_dielectric_constant": 13.0, "static_dielectric_constant": 17.0, "mean_born_charges_e": {"As": 0.7, "Se": -1.32, "Te": -0.58}}, "run_times": ["r²SCAN+rVV10 relaxation, perturbation theory with a field and Allen–Feldman sums in our DFT code (100 atoms): 1,049 s on 16 vCPUs (AMD EPYC)."]}